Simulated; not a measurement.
{"formula": "Rb2In2As3", "space_group": "C2/m", "property": "plasma frequency and Fermi velocity", "method": {"name": "r²SCAN+rVV10", "program": "The DFT code and BoltzTraP2 26.3.1", "known_error": "In our tests on 28 metals, its plasma frequencies missed the measured ones by 13% in the median and were mostly too high, most of all in the magnets Fe and FeSn, at 1.7 and 2.6 times the measured."}, "notes": ["BoltzTraP2 interpolated the bands from 7744 irreducible k-points. The sums over the Fermi surface are at 300 K, without spin–orbit coupling. The plasma frequency is Drude's, unscreened. All electrons are taken to have one mean free path λ, which isn't calculated. Correlations that make electrons heavier are left out."], "caution": "Some of these results are doubtful; see the notes after them.", "structure": {"cell": {"a": 18.432, "b": 4.5, "c": 12.788, "beta": 125.16}, "sites": [["Rb", "4i", 0.1262, 0, 0.4795], ["Rb", "4i", 0.2306, 0, 0.8369], ["In", "4i", 0.0868, 0, 0.1452], ["In", "4i", 0.4724, 0, 0.2134], ["As", "4i", 0.095, 0, 0.9407], ["As", "4i", 0.3567, 0, 0.7138], ["As", "4i", 0.4364, 0, 0.3883]], "relaxed_in": "r²SCAN+rVV10", "starting_structure": "a calculated one from the Alexandria database"}, "values": {"plasma_frequency_eV": 0.74, "rms_fermi_velocity_1e5_m_per_s": 2.9, "resistivity_times_mean_free_path_1e-16_ohm_m2": 288, "lowest_plasma_frequency_eV": 0.25, "highest_plasma_frequency_eV": 0.99, "resistivity_times_mean_free_path_along_best_axis_1e-16_ohm_m2": 159, "resistivity_times_mean_free_path_along_worst_axis_1e-16_ohm_m2": null}, "ground_state": {"method": "r²SCAN+rVV10", "program": "dft", "energy_above_hull_meV_per_atom": 39, "magnetic_order": "none"}, "notes_on_the_results": {"notes": ["The plasma frequency is 0.99 eV along b, 0.77 at 2° from c and 0.25 at 2° from the normal to the bc plane, with a root mean square of 0.74. On their own k-mesh, these sums have 0.077 states per eV and atom at the Fermi level.", "The resistivity times λ is 159 × 10⁻¹⁶ Ω m² along b, 277 at 3° from c and 1900 at 3° from the normal to the bc plane, with a harmonic mean of 288. A product of over 999 isn't given as a value, since it is only rough, and the k-mesh's noise can make it far too low.", "In this method it has few carriers, whose number rests on a slight overlap of the bands, so these figures are only rough.", "The remaining notes are on the crystal's structure and ground state.", "The ground state's bands, in r²SCAN+rVV10, touch or overlap only slightly, and that functional can close a real gap."]}, "run_times": {"this_property": ["r²SCAN+rVV10 single point with band energies, 15 runs (14 atoms, 120 k-points): from 31 s (bands at 60 k-points) to 2.8 min (bands at 1,936 k-points) on 16 vCPUs (Intel Xeon), summing to 22 min.", "BoltzTraP2, band interpolation and Boltzmann transport, 5 runs (14 atoms, 4 bands): from 3 s (60 irreducible k-points) to 33 s (2,770 irreducible k-points) on 4 vCPUs (AMD EPYC), summing to 48 s.", "BoltzTraP2, band interpolation and Boltzmann transport (14 atoms, 4 bands, 7,744 irreducible k-points): 3.0 min on 32 vCPUs (AMD EPYC).", "Together these used 7.6 vCPU-hours."]}}